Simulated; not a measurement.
{"formula": "V6WAl", "space_group": "Pm-3", "property": "Bader charges", "method": {"name": "r²SCAN, with Bader's analysis of the density", "program": "our DFT code", "known_error": "In our tests on over 100 crystals, our DFT code's and VASP's mean charges of an element differed by 0.01 e in the median, and by about 0.3 e at most, in perchlorates, where our DFT code's match a calculation with all the electrons."}, "notes": ["A Bader charge is not an oxidation state: in a salt it's usually smaller, and in an alloy it also counts how the atoms share the space.", "Our own script averages the atoms' charges, and gives any maximum of the density on a bond between two like atoms of a non-metal or metalloid to those atoms.", "Electrons between the atoms, as in an electride, count as an atom's unless the density has a maximum there.", "The values leave out spin–orbit coupling."], "structure": {"cell": {"a": 4.804}, "sites": [["V", "6f", 0.2472, 0, 0.5], ["W", "1a", 0, 0, 0], ["Al", "1b", 0.5, 0.5, 0.5]], "relaxed_in": "r²SCAN", "starting_structure": "a calculated one from the Alexandria database"}, "values": {"mean_charges_e": {"V": 0.35, "W": -1.72, "Al": -0.4}, "mean_basin_volumes_Å3": {"V": 12.3, "W": 22.1, "Al": 15.0}}, "ground_state": {"method": "r²SCAN", "program": "our DFT code", "energy_above_hull_meV_per_atom": 75, "magnetic_order": "none"}, "notes_on_the_results": {"notes": ["The remaining notes are on the crystal's structure and ground state.", "Another structure of this formula, one from Alexandria in space group Amm2, lies 26 meV per atom below the crystal."]}, "run_times": {"this_property": ["Our DFT code, r²SCAN single point with Bader charges (8 atoms, 864 k-points): 39 s on 4 vCPUs (AMD EPYC)."]}}